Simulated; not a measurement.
{"formula": "La3ZnGe3", "space_group": "Imm2", "property": "plasma frequency and Fermi velocity", "method": {"name": "r²SCAN", "program": "The DFT code and BoltzTraP2 26.3.1", "known_error": "In our tests on 28 metals, its plasma frequencies missed the measured ones by 13% in the median and were mostly too high, most of all in the magnets Fe and FeSn, at 1.7 and 2.6 times the measured."}, "notes": ["BoltzTraP2 interpolated the bands from 726 irreducible k-points. The sums over the Fermi surface are at 300 K, without spin–orbit coupling. The plasma frequency is Drude's, unscreened. All electrons are taken to have one mean free path λ, which isn't calculated. Correlations that make electrons heavier are left out.", "These are the figures of the magnetic order that is given, and can change much with that order.", "The remaining notes are on the crystal's structure and ground state.", "r²SCAN can give a metal moments that are too large, or that the real one lacks, and can choose the wrong order."], "caution": "The crystal's structure or ground state is in some doubt; see the notes after the results.", "values": {"plasma_frequency_eV": 1.69, "rms_fermi_velocity_1e5_m_per_s": 2.48, "resistivity_times_mean_free_path_1e-16_ohm_m2": 47.1, "lowest_plasma_frequency_eV": 0.59, "highest_plasma_frequency_eV": 2.64, "resistivity_times_mean_free_path_along_best_axis_1e-16_ohm_m2": 20.9, "resistivity_times_mean_free_path_along_worst_axis_1e-16_ohm_m2": 296}, "structure": {"cell": {"a": 4.167, "b": 4.506, "c": 18.975}, "sites": [["La", "2a", 0, 0, 0], ["La", "2a", 0, 0, 0.3697], ["La", "2b", 0, 0.5, 0.6814], ["Zn", "2b", 0, 0.5, 0.2518], ["Ge", "2a", 0, 0, 0.5414], ["Ge", "2a", 0, 0, 0.8228], ["Ge", "2b", 0, 0.5, 0.1232]], "relaxed_in": "r²SCAN", "starting_structure": "a calculated one from the Alexandria database"}, "ground_state": {"method": "r²SCAN", "program": "dft", "energy_above_hull_meV_per_atom": 37, "magnetic_order": "antiferromagnetic", "kind_of_order_is_decided_in_this_method": false}, "notes_on_the_results": {"notes": ["The plasma frequency is 2.64 eV along a, 1.13 along b and 0.59 along c, with a root mean square of 1.69. On their own k-mesh, these sums have 0.45 states per eV and atom at the Fermi level.", "The resistivity times λ is 20.9 × 10⁻¹⁶ Ω m² along a, 80.0 along b and 296 along c, with a harmonic mean of 47.1.", "The remaining notes are on the crystal's structure and ground state.", "The magnetic order is undecided, since the lowest states are too close to rank with confidence."]}, "run_times": {"this_property": ["r²SCAN single point with band energies, 7 runs (14 atoms, 256 k-points, spin-polarised): from 55 s (bands at 55 k-points) to 3.3 min (bands at 320 k-points) on 16 vCPUs (AMD EPYC), summing to 16 min.", "BoltzTraP2, band interpolation and Boltzmann transport, 4 runs (14 atoms, 14 bands): from 4 s (297 irreducible k-points) to 8 s (726 irreducible k-points) on 4 vCPUs (AMD EPYC), summing to 22 s.", "Together these used 4.3 vCPU-hours."]}}